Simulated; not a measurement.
{"formula": "Al17O21N3", "space_group": "P1", "property": "infrared spectrum", "method": {"name": "r²SCAN, from the harmonic vibrations at Γ and the Born charges", "program": "dft", "known_error": "In our tests of r²SCAN on 200 measured infrared and Raman lines of 41 crystals, half of the frequencies were within 1.6% and nine in ten within 7%, soft ones worst, but no intensity was compared with a measurement."}, "notes": ["By symmetry, the optical modes are 120A, seen in both Raman and infrared spectra.", "Only a few kinds of bond are examined in naming a mode's motion, so it may also stretch others.", "The lines are at their harmonic, transverse frequencies. Stability away from Γ wasn't calculated. Intensities are areas, averaged over directions and for a mole of the formula as it's written. A relative one has the largest as 100. Only the main shares of the kinetic energy are given.", "The remaining notes are on the crystal's structure and ground state.", "The gap in r²SCAN is typically 20 to 30% too narrow, by our tests."], "caution": "Some of these results are doubtful; see the notes after them.", "structure": {"cell": {"a": 5.656, "b": 7.923, "c": 9.643, "alpha": 66.24, "beta": 73, "gamma": 89.6}, "sites": [["Al", "1a", 0, 0, 0], ["Al", "1a", 0.0035, 0.9971, 0.5058], ["Al", "1a", 0.0824, 0.7012, 0.8335], ["Al", "1a", 0.1705, 0.1707, 0.6706], ["Al", "1a", 0.1809, 0.6571, 0.1637], ["Al", "1a", 0.2632, 0.6252, 0.5082], ["Al", "1a", 0.3358, 0.3366, 0.8489], ["Al", "1a", 0.3517, 0.3309, 0.3306], ["Al", "1a", 0.419, 0.0327, 0.1677], ["Al", "1a", 0.5026, 0.9963, 0.5072], ["Al", "1a", 0.5951, 0.9652, 0.8413], ["Al", "1a", 0.6521, 0.6619, 0.6833], ["Al", "1a", 0.6692, 0.6589, 0.1627], ["Al", "1a", 0.744, 0.3687, 0.505], ["Al", "1a", 0.8243, 0.3295, 0.8465], ["Al", "1a", 0.8287, 0.8228, 0.3447], ["Al", "1a", 0.9233, 0.294, 0.1779], ["O", "1a", 0.0096, 0.2475, 0.0021], ["O", "1a", 0.0145, 0.2391, 0.5029], ["O", "1a", 0.1456, 0.904, 0.1723], ["O", "1a", 0.1682, 0.4164, 0.1891], ["O", "1a", 0.1678, 0.4046, 0.6833], ["O", "1a", 0.1694, 0.9242, 0.6612], ["O", "1a", 0.3206, 0.089, 0.843], ["O", "1a", 0.3272, 0.0814, 0.3427], ["O", "1a", 0.338, 0.5754, 0.8327], ["O", "1a", 0.3429, 0.5828, 0.3256], ["O", "1a", 0.4944, 0.7577, 0.0202], ["O", "1a", 0.504, 0.2407, 0.9958], ["O", "1a", 0.6619, 0.4175, 0.6837], ["O", "1a", 0.6679, 0.4205, 0.1813], ["O", "1a", 0.6804, 0.9111, 0.6662], ["O", "1a", 0.6897, 0.9046, 0.1726], ["O", "1a", 0.8415, 0.0676, 0.3468], ["O", "1a", 0.8399, 0.5764, 0.8219], ["O", "1a", 0.8477, 0.5951, 0.326], ["O", "1a", 0.9982, 0.7589, 0.5003], ["O", "1a", 1.0001, 0.7455, 0.0138], ["N", "1a", 0.4823, 0.2355, 0.5063], ["N", "1a", 0.5239, 0.7585, 0.506], ["N", "1a", 0.8615, 0.0944, 0.8359]], "relaxed_in": "r²SCAN", "starting_structure": "a calculated one from the Materials Project"}, "values": {"infrared_active_lines": 120, "strongest_line_cm-1": 491, "its_intensity_km_per_mol": 2121, "total_intensity_km_per_mol": 34337, "highest_polar_longitudinal_frequency_cm-1": 984, "lines": [{"frequency_cm-1": 172, "symmetry": "A", "relative_intensity": 0, "raman_active": true, "kinetic_energy": "Al 56%, O 42%"}, {"frequency_cm-1": 192, "symmetry": "A", "relative_intensity": 0, "raman_active": true, "kinetic_energy": "Al 61%, O 34%"}, {"frequency_cm-1": 220, "symmetry": "A", "relative_intensity": 0, "raman_active": true, "kinetic_energy": "Al 67%, O 31%"}, {"frequency_cm-1": 227, "symmetry": "A", "relative_intensity": 0, "raman_active": true, "kinetic_energy": "Al 75%, O 23%"}, {"frequency_cm-1": 233, "symmetry": "A", "relative_intensity": 0, "raman_active": true, "kinetic_energy": "Al 62%, O 34%"}, {"frequency_cm-1": 246, "symmetry": "A", "relative_intensity": 0, "raman_active": true, "kinetic_energy": "Al 68%, O 29%"}, {"frequency_cm-1": 251, "symmetry": "A", "relative_intensity": 0, "raman_active": true, "kinetic_energy": "Al 73%, O 25%"}, {"frequency_cm-1": 253, "symmetry": "A", "relative_intensity": 1, "raman_active": true, "kinetic_energy": "Al 73%, O 24%"}, {"frequency_cm-1": 256, "symmetry": "A", "relative_intensity": 2, "raman_active": true, "kinetic_energy": "Al 79%, O 19%"}, {"frequency_cm-1": 259, "symmetry": "A", "relative_intensity": 3, "raman_active": true, "kinetic_energy": "Al 75%, O 20%"}, {"frequency_cm-1": 261, "symmetry": "A", "relative_intensity": 0, "raman_active": true, "kinetic_energy": "Al 67%, O 25%"}, {"frequency_cm-1": 266, "symmetry": "A", "relative_intensity": 2, "raman_active": true, "kinetic_energy": "Al 71%, O 26%"}, {"frequency_cm-1": 269, "symmetry": "A", "relative_intensity": 3, "raman_active": true, "kinetic_energy": "Al 73%, O 22%"}, {"frequency_cm-1": 281, "symmetry": "A", "relative_intensity": 0, "raman_active": true, "kinetic_energy": "Al 72%, O 27%"}, {"frequency_cm-1": 284, "symmetry": "A", "relative_intensity": 0, "raman_active": true, "kinetic_energy": "Al 64%, O 33%"}, {"frequency_cm-1": 290, "symmetry": "A", "relative_intensity": 3, "raman_active": true, "kinetic_energy": "Al 53%, O 45%"}, {"frequency_cm-1": 296, "symmetry": "A", "relative_intensity": 3, "raman_active": true, "kinetic_energy": "Al 58%, O 37%"}, {"frequency_cm-1": 301, "symmetry": "A", "relative_intensity": 2, "raman_active": true, "kinetic_energy": "Al 71%, O 28%"}, {"frequency_cm-1": 307, "symmetry": "A", "relative_intensity": 2, "raman_active": true, "kinetic_energy": "Al 51%, O 47%"}, {"frequency_cm-1": 315, "symmetry": "A", "relative_intensity": 4, "raman_active": true, "kinetic_energy": "O 52%, Al 45%"}, {"frequency_cm-1": 325, "symmetry": "A", "relative_intensity": 20, "raman_active": true, "kinetic_energy": "Al 67%, O 31%"}, {"frequency_cm-1": 327, "symmetry": "A", "relative_intensity": 1, "raman_active": true, "kinetic_energy": "Al 64%, O 34%"}, {"frequency_cm-1": 330, "symmetry": "A", "relative_intensity": 2, "raman_active": true, "kinetic_energy": "Al 63%, O 35%"}, {"frequency_cm-1": 334, "symmetry": "A", "relative_intensity": 5, "raman_active": true, "kinetic_energy": "Al 64%, O 34%"}, {"frequency_cm-1": 334, "symmetry": "A", "relative_intensity": 4, "raman_active": true, "kinetic_energy": "O 51%, Al 48%"}, {"frequency_cm-1": 335, "symmetry": "A", "relative_intensity": 11, "raman_active": true, "kinetic_energy": "Al 49%, O 47%"}, {"frequency_cm-1": 337, "symmetry": "A", "relative_intensity": 8, "raman_active": true, "kinetic_energy": "Al 63%, O 35%"}, {"frequency_cm-1": 342, "symmetry": "A", "relative_intensity": 6, "raman_active": true, "kinetic_energy": "Al 56%, O 41%"}, {"frequency_cm-1": 349, "symmetry": "A", "relative_intensity": 3, "raman_active": true, "kinetic_energy": "Al 60%, O 34%"}, {"frequency_cm-1": 355, "symmetry": "A", "relative_intensity": 2, "raman_active": true, "kinetic_energy": "Al 66%, O 32%"}, {"frequency_cm-1": 356, "symmetry": "A", "relative_intensity": 1, "raman_active": true, "kinetic_energy": "Al 57%, O 42%"}, {"frequency_cm-1": 362, "symmetry": "A", "relative_intensity": 12, "raman_active": true, "kinetic_energy": "Al 55%, O 44%"}, {"frequency_cm-1": 364, "symmetry": "A", "relative_intensity": 0, "raman_active": true, "kinetic_energy": "Al 61%, O 36%"}, {"frequency_cm-1": 367, "symmetry": "A", "relative_intensity": 2, "raman_active": true, "kinetic_energy": "O 49%, Al 48%"}, {"frequency_cm-1": 373, "symmetry": "A", "relative_intensity": 7, "raman_active": true, "kinetic_energy": "O 57%, Al 40%"}, {"frequency_cm-1": 378, "symmetry": "A", "relative_intensity": 4, "raman_active": true, "kinetic_energy": "O 73%, Al 26%"}, {"frequency_cm-1": 388, "symmetry": "A", "relative_intensity": 8, "raman_active": true, "kinetic_energy": "O 62%, Al 37%"}, {"frequency_cm-1": 390, "symmetry": "A", "relative_intensity": 7, "raman_active": true, "kinetic_energy": "O 59%, Al 37%"}, {"frequency_cm-1": 392, "symmetry": "A", "relative_intensity": 2, "raman_active": true, "kinetic_energy": "O 57%, Al 38%"}, {"frequency_cm-1": 396, "symmetry": "A", "relative_intensity": 0, "raman_active": true, "kinetic_energy": "Al 49%, O 49%"}, {"frequency_cm-1": 400, "symmetry": "A", "relative_intensity": 22, "raman_active": true, "kinetic_energy": "O 78%, Al 21%"}, {"frequency_cm-1": 408, "symmetry": "A", "relative_intensity": 14, "raman_active": true, "kinetic_energy": "O 51%, Al 46%"}, {"frequency_cm-1": 411, "symmetry": "A", "relative_intensity": 4, "raman_active": true, "kinetic_energy": "Al 56%, O 40%"}, {"frequency_cm-1": 413, "symmetry": "A", "relative_intensity": 16, "raman_active": true, "kinetic_energy": "O 50%, Al 47%"}, {"frequency_cm-1": 416, "symmetry": "A", "relative_intensity": 18, "raman_active": true, "kinetic_energy": "O 60%, Al 39%"}, {"frequency_cm-1": 424, "symmetry": "A", "relative_intensity": 9, "raman_active": true, "kinetic_energy": "O 72%, Al 26%"}, {"frequency_cm-1": 425, "symmetry": "A", "relative_intensity": 12, "raman_active": true, "kinetic_energy": "O 60%, Al 38%"}, {"frequency_cm-1": 430, "symmetry": "A", "relative_intensity": 9, "raman_active": true, "kinetic_energy": "O 64%, Al 31%"}, {"frequency_cm-1": 433, "symmetry": "A", "relative_intensity": 10, "raman_active": true, "kinetic_energy": "O 76%, Al 20%"}, {"frequency_cm-1": 437, "symmetry": "A", "relative_intensity": 13, "raman_active": true, "kinetic_energy": "O 75%, Al 22%"}, {"frequency_cm-1": 444, "symmetry": "A", "relative_intensity": 18, "raman_active": true, "kinetic_energy": "O 67%, Al 27%"}, {"frequency_cm-1": 448, "symmetry": "A", "relative_intensity": 29, "raman_active": true, "kinetic_energy": "O 53%, Al 41%"}, {"frequency_cm-1": 452, "symmetry": "A", "relative_intensity": 46, "raman_active": true, "kinetic_energy": "O 60%, Al 36%", "motion": "stretches Al–O"}, {"frequency_cm-1": 455, "symmetry": "A", "relative_intensity": 6, "raman_active": true, "kinetic_energy": "O 56%, Al 39%"}, {"frequency_cm-1": 458, "symmetry": "A", "relative_intensity": 21, "raman_active": true, "kinetic_energy": "O 61%, Al 35%"}, {"frequency_cm-1": 467, "symmetry": "A", "relative_intensity": 7, "raman_active": true, "kinetic_energy": "O 62%, Al 33%"}, {"frequency_cm-1": 470, "symmetry": "A", "relative_intensity": 90, "raman_active": true, "kinetic_energy": "O 63%, Al 35%", "motion": "stretches Al–O"}, {"frequency_cm-1": 481, "symmetry": "A", "relative_intensity": 8, "raman_active": true, "kinetic_energy": "O 57%, Al 42%", "motion": "stretches Al–O"}, {"frequency_cm-1": 485, "symmetry": "A", "relative_intensity": 39, "raman_active": true, "kinetic_energy": "O 60%, Al 38%", "motion": "stretches Al–O"}, {"frequency_cm-1": 487, "symmetry": "A", "relative_intensity": 26, "raman_active": true, "kinetic_energy": "O 57%, Al 36%", "motion": "stretches Al–O"}, {"frequency_cm-1": 491, "symmetry": "A", "relative_intensity": 100, "raman_active": true, "kinetic_energy": "O 55%, Al 44%", "motion": "stretches Al–O"}, {"frequency_cm-1": 498, "symmetry": "A", "relative_intensity": 46, "raman_active": true, "kinetic_energy": "O 71%, Al 28%", "motion": "stretches Al–O"}, {"frequency_cm-1": 504, "symmetry": "A", "relative_intensity": 22, "raman_active": true, "kinetic_energy": "O 65%, Al 33%", "motion": "stretches Al–O"}, {"frequency_cm-1": 508, "symmetry": "A", "relative_intensity": 18, "raman_active": true, "kinetic_energy": "O 55%, Al 43%"}, {"frequency_cm-1": 513, "symmetry": "A", "relative_intensity": 26, "raman_active": true, "kinetic_energy": "O 51%, Al 49%", "motion": "stretches Al–O"}, {"frequency_cm-1": 515, "symmetry": "A", "relative_intensity": 33, "raman_active": true, "kinetic_energy": "O 53%, Al 45%"}, {"frequency_cm-1": 524, "symmetry": "A", "relative_intensity": 17, "raman_active": true, "kinetic_energy": "O 67%, Al 30%"}, {"frequency_cm-1": 527, "symmetry": "A", "relative_intensity": 17, "raman_active": true, "kinetic_energy": "O 66%, Al 31%"}, {"frequency_cm-1": 535, "symmetry": "A", "relative_intensity": 14, "raman_active": true, "kinetic_energy": "O 63%, Al 33%"}, {"frequency_cm-1": 537, "symmetry": "A", "relative_intensity": 28, "raman_active": true, "kinetic_energy": "O 61%, Al 38%", "motion": "stretches Al–O"}, {"frequency_cm-1": 542, "symmetry": "A", "relative_intensity": 17, "raman_active": true, "kinetic_energy": "O 59%, Al 37%", "motion": "stretches Al–O"}, {"frequency_cm-1": 550, "symmetry": "A", "relative_intensity": 11, "raman_active": true, "kinetic_energy": "O 67%, Al 31%", "motion": "stretches Al–O"}, {"frequency_cm-1": 557, "symmetry": "A", "relative_intensity": 37, "raman_active": true, "kinetic_energy": "O 58%, Al 40%", "motion": "stretches Al–O"}, {"frequency_cm-1": 566, "symmetry": "A", "relative_intensity": 11, "raman_active": true, "kinetic_energy": "O 60%, Al 38%", "motion": "stretches Al–O"}, {"frequency_cm-1": 573, "symmetry": "A", "relative_intensity": 20, "raman_active": true, "kinetic_energy": "O 59%, Al 40%"}, {"frequency_cm-1": 575, "symmetry": "A", "relative_intensity": 6, "raman_active": true, "kinetic_energy": "O 62%, Al 38%", "motion": "stretches Al–O"}, {"frequency_cm-1": 579, "symmetry": "A", "relative_intensity": 7, "raman_active": true, "kinetic_energy": "O 61%, Al 36%", "motion": "stretches Al–O"}, {"frequency_cm-1": 582, "symmetry": "A", "relative_intensity": 12, "raman_active": true, "kinetic_energy": "O 54%, Al 42%"}, {"frequency_cm-1": 586, "symmetry": "A", "relative_intensity": 7, "raman_active": true, "kinetic_energy": "O 54%, Al 39%", "motion": "stretches Al–O"}, {"frequency_cm-1": 597, "symmetry": "A", "relative_intensity": 12, "raman_active": true, "kinetic_energy": "O 60%, Al 38%", "motion": "stretches Al–O"}, {"frequency_cm-1": 599, "symmetry": "A", "relative_intensity": 5, "raman_active": true, "kinetic_energy": "O 66%, Al 31%", "motion": "stretches Al–O"}, {"frequency_cm-1": 606, "symmetry": "A", "relative_intensity": 9, "raman_active": true, "kinetic_energy": "O 72%, Al 27%", "motion": "stretches Al–O"}, {"frequency_cm-1": 615, "symmetry": "A", "relative_intensity": 13, "raman_active": true, "kinetic_energy": "Al 54%, O 43%", "motion": "stretches Al–O"}, {"frequency_cm-1": 617, "symmetry": "A", "relative_intensity": 19, "raman_active": true, "kinetic_energy": "O 55%, Al 40%", "motion": "stretches Al–O"}, {"frequency_cm-1": 621, "symmetry": "A", "relative_intensity": 7, "raman_active": true, "kinetic_energy": "Al 50%, O 47%", "motion": "stretches Al–O"}, {"frequency_cm-1": 622, "symmetry": "A", "relative_intensity": 29, "raman_active": true, "kinetic_energy": "O 57%, Al 39%", "motion": "stretches Al–O"}, {"frequency_cm-1": 626, "symmetry": "A", "relative_intensity": 7, "raman_active": true, "kinetic_energy": "O 65%, Al 33%", "motion": "stretches Al–O"}, {"frequency_cm-1": 629, "symmetry": "A", "relative_intensity": 37, "raman_active": true, "kinetic_energy": "O 55%, Al 39%", "motion": "stretches Al–O"}, {"frequency_cm-1": 632, "symmetry": "A", "relative_intensity": 31, "raman_active": true, "kinetic_energy": "O 63%, Al 35%", "motion": "stretches Al–O"}, {"frequency_cm-1": 635, "symmetry": "A", "relative_intensity": 20, "raman_active": true, "kinetic_energy": "O 64%, Al 34%", "motion": "stretches Al–O"}, {"frequency_cm-1": 641, "symmetry": "A", "relative_intensity": 19, "raman_active": true, "kinetic_energy": "O 68%, Al 23%", "motion": "stretches Al–O"}, {"frequency_cm-1": 641, "symmetry": "A", "relative_intensity": 61, "raman_active": true, "kinetic_energy": "O 70%, Al 28%", "motion": "stretches Al–O"}, {"frequency_cm-1": 646, "symmetry": "A", "relative_intensity": 40, "raman_active": true, "kinetic_energy": "O 55%, Al 42%", "motion": "stretches Al–O"}, {"frequency_cm-1": 653, "symmetry": "A", "relative_intensity": 2, "raman_active": true, "kinetic_energy": "O 76%, Al 20%", "motion": "stretches Al–O"}, {"frequency_cm-1": 660, "symmetry": "A", "relative_intensity": 7, "raman_active": true, "kinetic_energy": "Al 60%, O 36%", "motion": "stretches Al–O"}, {"frequency_cm-1": 665, "symmetry": "A", "relative_intensity": 8, "raman_active": true, "kinetic_energy": "O 75%, Al 23%", "motion": "stretches Al–O"}, {"frequency_cm-1": 668, "symmetry": "A", "relative_intensity": 12, "raman_active": true, "kinetic_energy": "Al 53%, O 37%", "motion": "stretches Al–O"}, {"frequency_cm-1": 671, "symmetry": "A", "relative_intensity": 21, "raman_active": true, "kinetic_energy": "O 65%, Al 20%", "motion": "stretches Al–O"}, {"frequency_cm-1": 686, "symmetry": "A", "relative_intensity": 12, "raman_active": true, "kinetic_energy": "O 70%, Al 23%", "motion": "stretches Al–O"}, {"frequency_cm-1": 694, "symmetry": "A", "relative_intensity": 11, "raman_active": true, "kinetic_energy": "O 55%, Al 23%, N 22%", "motion": "stretches Al–O"}, {"frequency_cm-1": 697, "symmetry": "A", "relative_intensity": 27, "raman_active": true, "kinetic_energy": "O 51%, N 31%, Al 18%", "motion": "stretches Al–O"}, {"frequency_cm-1": 704, "symmetry": "A", "relative_intensity": 6, "raman_active": true, "kinetic_energy": "O 57%, N 25%, Al 18%", "motion": "stretches Al–O"}, {"frequency_cm-1": 712, "symmetry": "A", "relative_intensity": 12, "raman_active": true, "kinetic_energy": "O 54%, N 32%"}, {"frequency_cm-1": 718, "symmetry": "A", "relative_intensity": 3, "raman_active": true, "kinetic_energy": "N 43%, O 42%"}, {"frequency_cm-1": 724, "symmetry": "A", "relative_intensity": 14, "raman_active": true, "kinetic_energy": "O 41%, N 41%, Al 18%"}, {"frequency_cm-1": 733, "symmetry": "A", "relative_intensity": 4, "raman_active": true, "kinetic_energy": "O 40%, N 37%, Al 23%"}, {"frequency_cm-1": 743, "symmetry": "A", "relative_intensity": 18, "raman_active": true, "kinetic_energy": "O 54%, N 28%, Al 17%", "motion": "stretches Al–O"}, {"frequency_cm-1": 752, "symmetry": "A", "relative_intensity": 21, "raman_active": true, "kinetic_energy": "O 71%, Al 18%", "motion": "stretches Al–O"}, {"frequency_cm-1": 775, "symmetry": "A", "relative_intensity": 7, "raman_active": true, "kinetic_energy": "O 68%, N 16%, Al 15%", "motion": "stretches Al–O"}, {"frequency_cm-1": 785, "symmetry": "A", "relative_intensity": 15, "raman_active": true, "kinetic_energy": "O 70%, Al 29%", "motion": "stretches Al–O"}, {"frequency_cm-1": 789, "symmetry": "A", "relative_intensity": 2, "raman_active": true, "kinetic_energy": "O 59%, Al 29%", "motion": "stretches Al–O"}, {"frequency_cm-1": 789, "symmetry": "A", "relative_intensity": 28, "raman_active": true, "kinetic_energy": "O 71%, Al 28%", "motion": "stretches Al–O"}, {"frequency_cm-1": 806, "symmetry": "A", "relative_intensity": 1, "raman_active": true, "kinetic_energy": "O 64%, Al 27%", "motion": "stretches Al–O"}, {"frequency_cm-1": 828, "symmetry": "A", "relative_intensity": 4, "raman_active": true, "kinetic_energy": "O 40%, Al 37%, N 23%", "motion": "stretches Al–O"}, {"frequency_cm-1": 832, "symmetry": "A", "relative_intensity": 25, "raman_active": true, "kinetic_energy": "O 65%, Al 26%", "motion": "stretches Al–O"}, {"frequency_cm-1": 848, "symmetry": "A", "relative_intensity": 1, "raman_active": true, "kinetic_energy": "O 77%", "motion": "stretches Al–O"}, {"frequency_cm-1": 878, "symmetry": "A", "relative_intensity": 9, "raman_active": true, "kinetic_energy": "O 63%, Al 26%", "motion": "stretches Al–O"}, {"frequency_cm-1": 890, "symmetry": "A", "relative_intensity": 21, "raman_active": true, "kinetic_energy": "N 66%, O 19%", "motion": "stretches Al–N"}, {"frequency_cm-1": 910, "symmetry": "A", "relative_intensity": 14, "raman_active": true, "kinetic_energy": "N 68%, O 18%", "motion": "stretches Al–N"}, {"frequency_cm-1": 924, "symmetry": "A", "relative_intensity": 5, "raman_active": true, "kinetic_energy": "N 70%, Al 15%", "motion": "stretches Al–N"}]}, "ground_state": {"method": "r²SCAN", "program": "dft", "energy_above_hull_meV_per_atom": 52, "magnetic_order": "none"}, "notes_on_the_results": {"notes": ["The second strongest line, at 470 cm⁻¹, is 90% as strong as the strongest, so a small error could make them change places.", "The Born charges, as means over directions and each element's atoms, are 2.88 for Al, −2.01 for O and −2.26 for N. A line's dipole needn't follow from the mean Born charges, since their principal values run from −2.49 to −1.42 for O."]}, "run_times": {"this_property": ["r²SCAN DFPT Γ-point phonons, permittivity and Born charges with their ground state (41 atoms, 36 k-points, further k-points of its own for the field's response): 2.4 min on 16 vCPUs (AMD EPYC)."]}}